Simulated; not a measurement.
{"formula": "EuGa2(SeO3)4", "space_group": "P2/m", "property": "refractive index and optical absorption", "method": {"name": "r²SCAN by independent particles, moved to HSE06's gap, without excitons, local fields, phonons or spin–orbit coupling", "program": "dft", "known_error": "We have no test on magnets, and in our tests on 54 other crystals with direct gaps over 1.2 eV, it missed the refractive index measured below the gap by 3% on average."}, "notes": ["The onsets share the error of HSE06's gap. In our tests on three rock-salt chalcogenides of divalent europium, HSE06's gap was 1 to 1.5 eV narrower than the measured one, and we have no test on its other compounds.", "The remaining notes are on the crystal's structure and ground state.", "r²SCAN can make the volume of a compound of divalent Eu 5% too small.", "r²SCAN puts europium's filled 4f states too high, so the real gap may be much wider than r²SCAN's.", "r²SCAN can choose the wrong magnetic order, or give one to a crystal that really has none."], "caution": "Some of these results are doubtful; see the notes after them.", "values": {"refractive_index_at_long_wavelengths": 1.88, "electronic_permittivity": 3.54, "refractive_index_at_589_nm": 1.97, "refractive_index_at_589_nm_by_polarisation": {"at 27° from c": 1.94, "at 25° from a": 1.97, "along b": 2.02}, "birefringence_at_long_wavelengths": 0.055, "birefringence_at_589_nm": 0.083, "abbe_number": null, "onset_of_direct_absorption_at_1_per_μm_eV": 2.31, "onset_above_band_gap_eV": 0.06, "onset_of_direct_absorption_at_10_per_μm_eV": 2.86, "direct_absorption_at_589_nm_per_μm": 0, "efficiency_of_an_ideal_solar_cell_0.5_μm_thick_by_direct_absorption_percent": 15.1}, "structure": {"cell": {"a": 7.021, "b": 5.319, "c": 7.098, "beta": 91.49}, "sites": [["Eu", "1a", 0, 0, 0], ["Ga", "1c", 0, 0, 0.5], ["Ga", "1e", 0.5, 0.5, 0], ["Se", "2m", 0.4139, 0, 0.7785], ["Se", "2n", 0.2081, 0.5, 0.3946], ["O", "2m", 0.2704, 0, 0.5844], ["O", "2n", 0.3983, 0.5, 0.2564], ["O", "4o", 0.0708, 0.2536, 0.3077], ["O", "4o", 0.3176, 0.2373, 0.9131]], "relaxed_in": "r²SCAN", "starting_structure": "a guess, made by putting other elements into another crystal's structure, and relaxing or resizing it with learned potentials"}, "ground_state": {"method": "r²SCAN", "program": "dft", "energy_above_hull_meV_per_atom": 15, "magnetic_order": "ferromagnetic", "kind_of_order_is_decided_in_this_method": false}, "notes_on_the_results": {"notes": ["Every transition is moved up by 1.91 eV, which makes the least direct gap 2.29 eV, as in HSE06. The band gap in HSE06 is 2.25 eV, and without phonons nothing is absorbed between the two.", "The transition across r²SCAN's least direct gap, at Γ, is weak: its Kane energy 2|p|²/m is 0.07 eV, as a mean over polarisations. No transition at that point up to 3.0 eV higher has a mean Kane energy of 1 eV.", "Some polarisation reaches 1 per μm at 2.29 eV, and at 2.46 eV all of them do, a spread of 0.17 eV. The first polarisation lies along b and the last at 30° from c, 90° apart.", "Up to 9 eV, the mean ε₂, smoothed by 0.1 eV, has peaks of 1.2 at 2.9 eV and 4.7 at 8.5 eV.", "The mean index rises by 0.0783 from 656 to 486 nm, for an Abbe number of 12.5, which doesn't count, since the crystal absorbs at or near those wavelengths.", "Sunlight (AM1.5G) offers 9.7 mA/cm² above the band gap of 2.25 eV, of which a film 500 nm thick on a mirror, with no reflection at its front, absorbs 8.4. With only the radiative loss of a perfect absorber with that gap, a film's efficiency would be 15.1%. That is as uncertain as the absorption near the edge.", "The shift exceeds the gap that it corrects, so the strength of the absorption near the edge is uncertain. Where that absorption is strong, the index is uncertain too, even at long wavelengths. In a magnet one shift for all transitions is crude, and those within an ion's own shell, which colour many such crystals, are missing. r²SCAN misplaces the f levels of Eu, so the transitions from or to them are unreliable.", "The remaining notes are on the crystal's structure and ground state.", "The magnetic order is undecided, since the lowest states are too close to rank with confidence.", "The gap depends on the order: in r²SCAN and on the same k-points, another state, with opposed spins and no net moment, has a gap that is 0.06 eV wider."]}, "run_times": {"this_property": ["HSE06 single point with band energies (19 atoms, 36 k-points, bands at 6 k-points, spin-polarised): 1.7 min on 16 vCPUs (Intel Xeon).", "r²SCAN single point with independent-particle optics (19 atoms, 160 k-points, 80-point k-mesh for the optics, 163 bands, k·p interpolation between the k-points, spin-polarised): 1.9 min on 16 vCPUs (Intel Xeon).", "r²SCAN single point with independent-particle optics (19 atoms, 160 k-points, 1 k-point for the optics, 35 empty bands, spin-polarised): 71 s on 16 vCPUs (Intel Xeon).", "Together these used 77 vCPU-minutes."]}}